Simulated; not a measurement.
{"formula": "SrPdWO6", "space_group": "P312", "property": "surface energy and band edges", "of": {"face": "(1 1 -2 2)", "termination": "O, with 2 O at 0.81 Å beneath it as cut"}, "method": {"name": "r²SCAN on a slab, with HSE06 for the band edges that are marked so", "program": "dft", "known_error": "In our tests on ten faces, ionisation energies were on average 0.4 eV off in HSE06 and 0.8 in r²SCAN, and up to 1.1 and 1.7 too low (MgO), and seven faces' affinities 0.3 and 0.4 eV off on average, and up to 0.9 and 1.2; the surface energy is untested."}, "notes": ["The band edges are the crystal's own, and leave out the face's states in the gap.", "The cut isn't flat, but goes round some atoms.", "The cut breaks 5.9 Sr–O (2.53 Å), 3.0 Pd–O (2.00 Å) and 3.0 W–O (1.92 Å) bonds per nm², for the two new faces together.", "The slab is bare and stoichiometric. A learned potential (PET-OMat) chose its cut and starting positions, from which r²SCAN relaxed it, with its middle held. A reconstruction may have been missed.", "The values leave out spin–orbit coupling.", "The remaining notes are on the crystal's structure and ground state.", "In our tests on compounds of Rh, Ir, Pd, Pt or Au with oxygen or a halogen, the gap in r²SCAN was typically 30 to 50% narrower than HSE06's, which may itself be too wide."], "values": {"surface_energy_J_per_m2": 1.0, "ionisation_energy_eV": 6.85, "electron_affinity_eV": 4.92, "ionisation_energy_hse06_eV": 7.7, "electron_affinity_hse06_eV": 4.52, "gap_at_face_eV": 0.27, "filled_surface_states_above_valence_top_eV": 0.4, "empty_surface_states_below_conduction_bottom_eV": 1.27, "tensile_surface_stress_averaged_over_directions_N_per_m": 0.9, "outer_atoms_move_out_from_slab_middle_A": {"O": -0.23}}, "structure": {"cell": {"a": 5.215, "c": 5.342}, "sites": [["Sr", "1a", 0, 0, 0], ["Pd", "1d", "1/3", "2/3", 0.5], ["W", "1f", "2/3", "1/3", 0.5], ["O", "6l", 0.3824, 0.0112, 0.702]], "relaxed_in": "r²SCAN", "starting_structure": "a calculated one from the Alexandria database", "slab": {"atoms": 81, "thickness_A": 16.8, "surface_cell": {"a": 7.47, "b": 9.03, "gamma": 90.0}}}, "ground_state": {"method": "r²SCAN", "program": "dft", "energy_above_hull_meV_per_atom": 86, "magnetic_order": "none"}, "notes_on_the_results": {"notes": ["Another cut of this face gives 0.96 J/m²."]}, "run_times": {"this_property": ["The learned potential PET-OMat, first guess at the structure, which DFT may not use (9 atoms): 6 s on 4 vCPUs (AMD EPYC).", "The learned potential PET-OMat, screening and relaxations of candidate slabs, 5 runs (at most 128 atoms): from 82 s (1 face) to 6.5 min (13 faces) on 16 vCPUs, summing to 13 min.", "r²SCAN single point, 20 runs: from 26 s (54 atoms, 12 k-points, cell with vacuum) to 8.0 min (90 atoms, 44 k-points, cell with vacuum) on 16 vCPUs, summing to 34 min.", "r²SCAN single point, 7 runs: from 19 s (9 atoms, 84 k-points) to 66 s (36 atoms, 6 k-points, cell with vacuum) on 4 vCPUs (Intel Xeon), summing to 4.6 min.", "r²SCAN relaxation in a fixed cell, 8 runs (cell with vacuum): from 37 s (36 atoms, 6 k-points, 8 steps) to 2.0 min (72 atoms, 8 k-points, 8 steps) on 16 vCPUs, summing to 10 min.", "r²SCAN single point with band energies, 4 runs (cell with vacuum): from 2.5 min (81 atoms, 16 k-points, bands at 14 k-points) to 2.7 min (72 atoms, 12 k-points, bands at 18 k-points) on 16 vCPUs (Intel Xeon), summing to 10 min.", "r²SCAN single point with band energies, 2 runs (9 atoms, bands at 1 k-point): 10 s (4×4×4 k-mesh) and 11 s (81 k-points) on 4 vCPUs (Intel Xeon).", "HSE06 single point with band energies (9 atoms, 81 k-points, bands at 2 k-points): 24 s on 16 vCPUs (Intel Xeon).", "HSE06 single point, 4 runs (6 k-points, cell with vacuum): from 1.7 min (36 atoms) to 4.7 min (54 atoms) on 16 vCPUs (Intel Xeon), summing to 13 min.", "Together these used 22 vCPU-hours.", "These runs were for 7 cuts of its faces together."]}}